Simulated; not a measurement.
{"formula": "CuSbS2", "space_group": "Pnma", "property": "the gap's shift by zero-point motion and by warming, and its slope", "method": {"name": "the gap with temperature, starting from the crystal as relaxed in r²SCAN+rVV10", "program": "VASP 6.6.1; our DFT code; the learned potential PET-OMAD; the learned potential PET-MAD", "settings": {"functional": "r2SCAN"}, "run_in": "r²SCAN", "in_general": "Second-order perturbation theory (Allen, Heine and Cardona, non-adiabatic) shifts the ground state's band edges by PBEsol's or r²SCAN's harmonic phonons, corrected for long polar waves. Thermal expansion comes from a learned potential, which relaxes the crystal itself, and its effect from the ground state's method. Anharmonicity, spin–orbit coupling and excitons are omitted. PBE's zero-point shifts mostly lie within 25% of measured ones (Miglio and others, 2020), and slopes are usually too gentle. A run that names no functional takes r²SCAN where the tool allows that for the crystal, and otherwise PBEsol. In our tests on 15 crystals, r²SCAN's zero-point shifts were 40% over measured ones at the median. PBEsol's shifts are ABINIT's or Quantum ESPRESSO 7.5's, with our own pseudopotentials. r²SCAN's are VASP's, from displaced supercells. Our scripts join the sums and work out α, the expansion, supercells' force constants and, outside ABINIT, the longest waves."}, "structure": {"cell": {"a": 6.045, "b": 3.772, "c": 14.409}, "sites": [["Cu", "4c", 0.2458, 0.25, 0.1736], ["Sb", "4c", 0.2738, 0.25, 0.9364], ["S", "4c", 0.1216, 0.25, 0.3224], ["S", "4c", 0.378, 0.25, 0.5986]], "relaxed_in": "r²SCAN+rVV10", "starting_structure": "a measured one from the Crystallography Open Database"}, "values": {"zero-point_shift_of_the_gap_with_r²SCAN's_phonons_in_meV": null, "shift_of_the_gap_at_300_K_from_the_static_crystal's_with_r²SCAN's_phonons_in_meV": null, "change_of_the_gap_with_temperature_near_300_K_with_r²SCAN's_phonons_in_meV/K": null, "change_of_the_gap_with_temperature_near_300_K_at_a_fixed_lattice_with_r²SCAN's_phonons_in_meV/K": -0.434, "zero-point_shift_of_the_gap_at_a_fixed_lattice_with_r²SCAN's_phonons_in_meV": -92, "shift_of_the_gap_at_300_K_at_a_fixed_lattice_with_r²SCAN's_phonons_in_meV": -184, "band_gap_at_300_K_with_r²SCAN's_phonons_in_eV": null, "Fröhlich_coupling_α_of_the_more_strongly_coupled_carrier_with_r²SCAN's_phonons": 1.6}, "notes_on_the_results": {"notes": ["The gap with temperature, by the non-adiabatic theory of Allen, Heine and Cardona in VASP, with r²SCAN's electrons and harmonic phonons in the ground state's own cell. Between the ground state's band edges this calculation has a gap of 1.00 eV.", "At a fixed lattice, zero-point motion moves the valence edge (at Γ) by +27 meV and the conduction edge (at a point near k = (0.49, 0.47, 0.47)) by −65, and so the gap by −92. At 300 K these are +36, −148 and −184 meV.", "For comparison, the long-range field of polar phonons alone would bind a hole by 36 meV (α = 1.6, with ⟨√m⟩² = 3.4 electron masses), and an electron by 19 meV (α = 0.84, with ⟨√m⟩² = 0.88 electron masses). That is Fröhlich's αħω, with ε∞ = 12.3, ε₀ = 22.7 and a mean polar phonon of 23 meV. The Born charges and ε∞ are by perturbation theory in our DFT code, with r²SCAN.", "The phonons' mean energy is 22 meV. The atoms' root mean square displacements along one axis at 0 and 300 K are, in pm: S 5.2 and 10.1; Cu 5.3 and 12.4; Sb 4.2 and 10.7.", "The crystal distorts, or has imaginary modes at rest or under a slight strain, in the learned potential PET-OMAD, which relaxes the structure in place of DFT. The thermal expansion is left out, since in the learned potential PET-MAD, which relaxes the structure in place of DFT, the crystal's phonons, averaged over its pulls and pushes, have an imaginary mode of 25i cm⁻¹. It may be unstable, or turn so under a slight strain, but a potential can also invent such a mode. Any expansion would have been doubtful here, as the learned potential that gives it has no dispersion, which layers, chains and molecules need.", "Without the expansion there are no totals. At a fixed lattice, the gap changes by −0.434 meV/K near 300 K.", "The phonons were calculated in one supercell, of 96 atoms and with one wave vector for its electrons, and interpolated to a mesh of 12×20×6, with a correction for longer polar waves. Halving that mesh moves the shifts at 0 and 300 K by 11 and 8 meV, and the slope by 0.01 meV/K. Another valley lies close to the conduction edge, and may shift differently. The sum's broadening, of 20 meV, makes the polar phonons' part of the slope a tenth or two too steep. The conduction edge's shift was taken 0.08 Å⁻¹ from it, at the nearest point that the sums' meshes hold, which makes it less sure. Spin–orbit coupling is left out, which with Sb can change an edge and its shift."]}, "run_times": {"this_calculation": ["Our DFT code, r²SCAN single point (16 atoms, 80 k-points): 12 s on 4 vCPUs (AMD EPYC).", "Our DFT code, r²SCAN DFPT permittivity and Born charges with their ground state (16 atoms, 80 k-points, 448-point k-mesh for the field's response in a reduced basis): 4.3 min on 16 vCPUs (AMD EPYC).", "The learned potential PET-OMAD, relaxation, and quasi-harmonic phonons in supercells (16-atom unit cell): 2.9 min on 4 vCPUs (AMD EPYC).", "The learned potential PET-MAD, relaxation, and quasi-harmonic phonons in supercells (16-atom unit cell): 3.6 min on 4 vCPUs (AMD EPYC).", "Our DFT code, r²SCAN+rVV10 single point with band energies, 3 runs (16 atoms, 30 k-points): from 11 s (bands at 1 k-point) to 13 s (bands at 7 k-points) on 4 vCPUs (AMD EPYC), summing to 36 s."]}}